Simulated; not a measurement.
{"material": "amorphous Si₅₈B₂₁Ca₂₁ oxynitride with 29% N", "nominal_atomic_percent": {"B": 8.5, "Ca": 8.5, "N": 17.27, "O": 42.27, "Si": 23.47}, "how_its_cells_were_made": "The learned potential PET-MAD-S 1.6 cooled 6 melts of about 100 atoms (starting temperature 3900 to 4300 K) at 110 to 120 K/ps, with its pressure corrected to DFT's, to 45% of their starting temperature, and then to 300 K in a few ps. VASP, in r²SCAN+rVV10 without spin, then relaxed each glass's atoms and volume at 0 K. Springs kept the hot anions from pairing. So fast a quench leaves more disorder than a real glass has, and the composition may really crystallise or unmix.", "cell": "Number 1 of 6. One cell's values scatter about the glass's.", "atoms_in_the_cell": {"B": 9, "Ca": 8, "N": 17, "O": 42, "Si": 23}, "structure": {"method": "A learned potential's quench, last relaxed in r²SCAN+rVV10 by our DFT code.", "cubic_cell_side_angstrom": 10.698, "positions_angstrom": {"B": [[6.82, 8.69, 2.4], [10.67, 2.23, 2.96], [9.33, 6.16, 5.4], [2.99, 8.32, 4.56], [5.39, 6.74, 9.43], [6.83, 6.98, 0.6], [4.19, 9.9, 7.7], [2.36, 0.89, 8.25], [6.86, 5.7, 5.46]], "Ca": [[1.39, 9.73, 2.21], [4.04, 6.33, 6.99], [1.19, 2.53, 10.69], [7.26, 0.6, 6.87], [9.84, 7.47, 0.68], [4.55, 2.11, 1.59], [3.34, 7.01, 0.88], [8.0, 5.54, 8.68]], "N": [[7.56, 5.82, 0.33], [6.38, 6.19, 4.23], [6.1, 7.12, 8.28], [3.18, 4.12, 6.7], [0.47, 1.15, 2.19], [9.88, 7.38, 5.85], [3.49, 1.72, 4.94], [6.14, 3.88, 8.57], [1.7, 3.88, 4.39], [10.16, 2.26, 4.35], [6.05, 1.31, 3.51], [4.63, 3.7, 4.14], [5.35, 3.92, 0.5], [5.49, 9.77, 7.21], [1.77, 7.53, 5.09], [7.38, 1.21, 9.25], [3.12, 0.16, 7.28]], "O": [[9.68, 1.38, 6.9], [3.08, 9.73, 4.74], [2.58, 3.35, 1.65], [1.72, 5.74, 2.57], [4.23, 7.62, 4.98], [1.69, 2.09, 8.0], [6.74, 9.38, 9.62], [9.81, 1.45, 10.59], [8.11, 5.84, 5.96], [1.12, 0.5, 5.49], [0.16, 7.8, 2.73], [8.58, 1.07, 2.19], [6.43, 0.31, 1.08], [4.74, 0.46, 10.08], [4.35, 5.78, 9.36], [3.07, 9.41, 0.72], [9.33, 10.22, 5.36], [5.56, 7.24, 0.05], [10.09, 9.71, 0.93], [7.42, 7.95, 1.42], [10.59, 3.8, 6.57], [5.51, 8.44, 2.76], [7.49, 9.65, 3.06], [4.57, 6.0, 2.67], [3.49, 3.29, 9.33], [9.99, 6.36, 9.09], [9.33, 3.21, 8.88], [8.04, 9.01, 7.31], [2.77, 8.0, 3.08], [1.52, 6.8, 7.66], [8.04, 3.23, 0.43], [6.83, 4.21, 2.54], [7.98, 3.29, 6.71], [3.75, 9.11, 8.82], [5.99, 4.93, 6.18], [10.01, 5.26, 4.61], [0.1, 3.57, 2.42], [0.22, 9.08, 7.13], [1.34, 4.53, 8.89], [5.81, 2.25, 6.16], [1.45, 6.75, 10.43], [2.27, 0.5, 9.59]], "Si": [[3.15, 3.45, 5.16], [1.65, 4.12, 2.68], [9.42, 8.93, 6.43], [9.85, 0.54, 1.3], [1.39, 7.1, 3.44], [4.88, 4.13, 9.63], [6.52, 8.75, 8.11], [10.28, 0.89, 5.43], [6.94, 4.34, 0.88], [0.06, 3.81, 4.93], [8.49, 2.22, 9.96], [2.44, 3.59, 8.08], [6.4, 0.2, 10.14], [7.12, 0.48, 2.57], [2.74, 0.35, 5.6], [3.46, 10.12, 10.07], [5.15, 2.09, 4.62], [5.12, 7.2, 3.7], [9.44, 2.94, 7.3], [0.79, 7.65, 6.46], [0.87, 6.13, 9.08], [5.59, 4.85, 3.34], [6.36, 3.55, 7.01]]}}, "density": {"method": "The volume that VASP's r²SCAN+rVV10 gave after the learned potential's quench.", "known_error": "It was 4% from the measured density (root mean square) in 45 oxide glasses and dense films.", "g_per_cm3": 2.68}, "thermal_conductivity": {"method": "Calculated by the harmonic theory of Allen and Feldman, in r²SCAN+rVV10 without spin, by our plane-wave PAW DFT code. That relaxed the cell's atoms again at its volume, to 0.003 eV/Å, and found its force constants by perturbation theory, at 500 eV and Γ. They were interpolated to 4×4×4 wavevectors, with the long-ranged forces of the Born charges. A mode's diffusivity sums its couplings to the others by the heat flux, and we gave that sum's delta function a Gaussian's standard deviation of 1.6 meV, which is four spacings of the lower half of the modes. The modes have Bose–Einstein statistics, and the structure is frozen at every temperature. Anharmonicity, the long free paths of sound waves, any electrons' heat and a film's interfaces are left out.", "known_error": "It usually reads low, and it failed its check on films. For about 55 bulk oxide glasses at room temperature, it gave a median 0.8 of the measured value, and 0.65 to 1.1 for eight in ten. About a quarter of those were measured as diffusivities, which we multiplied by our own heat capacities. For 19 oxide and nitride films the median was 0.8 too, but that range was 0.5 to 1.6, and it predicted the changes between one laboratory's films no better than assuming none. In–Zn and In–Ga–Zn oxides read 0.45 to 0.75, and no oxide of Hf or Zr could be checked. Other temperatures are nearly unchecked, and the cold values can be much lower still, as Si₃N₄'s was at 100 K.", "at_300_k_w_per_m_k": 0.902, "along_x_y_and_z_at_300_k_w_per_m_k": [0.885, 0.985, 0.835], "by_temperature_w_per_m_k": {"100 K": 0.436, "150 K": 0.617, "200 K": 0.743, "250 K": 0.834, "300 K": 0.902, "400 K": 0.996, "500 K": 1.05, "600 K": 1.09}}, "dielectric_response": {"method": "Perturbation theory in r²SCAN+rVV10 by our DFT code, on a shifted 2×2×2 mesh, with the ions' part from the harmonic modes at Γ. One soft mode can dominate that part in a cell.", "known_error": "These weren't themselves checked against measurements. In 356 oxide cells both constants were a median 2% above those of a method in VASP, whose static constant erred by about 25% against measured oxides. That one was 1.6 to 1.8 times too high for five of nine films with much La or Zr, and only 0.4 to 0.6 of the four highest measured constants, those of Nb₂O₅, SrTa₂O₆, LaLuO₃ and a bismuth borate.", "electronic_dielectric_constant": 2.89, "static_dielectric_constant": 7.1, "mean_born_charges_e": {"B": 2.15, "Ca": 2.4, "N": -2.1, "O": -1.8, "Si": 3.16}}, "run_times": ["r²SCAN+rVV10 relaxation, perturbation theory with a field and Allen–Feldman sums in our DFT code (99 atoms): 418 s on 16 vCPUs (AMD EPYC)."]}